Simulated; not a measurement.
{"formula": "Ba3B2N4", "space_group": "P2_12_12_1", "property": "surface energy and band edges", "of": {"face": "(0 1 1)", "termination": "half a plane of Ba2N2, with Ba at 0.38 Å beneath it as cut"}, "method": {"name": "r²SCAN on a slab, with HSE06 for the band edges that are marked so", "program": "dft", "known_error": "In our tests on ten faces, ionisation energies were on average 0.4 eV off in HSE06 and 0.8 in r²SCAN, and up to 1.1 and 1.7 too low (MgO), and seven faces' affinities 0.3 and 0.4 eV off on average, and up to 0.9 and 1.2; the surface energy is untested."}, "notes": ["The band edges are the crystal's own, and leave out the face's states in the gap.", "The cut leaves half of one plane on each side, and a face that ends in a whole plane can have very different values.", "The slab is bare and stoichiometric. A learned potential (PET-OMat) chose its cut and starting positions, from which r²SCAN relaxed it, with its middle held. A reconstruction may have been missed.", "The remaining notes are on the crystal's structure and ground state.", "The gap in r²SCAN is typically 20 to 30% too narrow, by our tests."], "caution": "Some of these results are doubtful; see the notes after them.", "structure": {"cell": {"a": 4.261, "b": 11.063, "c": 14.795}, "sites": [["Ba", "4a", 0.0982, 0.1878, 0.386], ["Ba", "4a", 0.1488, 0.4628, 0.8296], ["Ba", "4a", 0.2263, 0.345, 0.093], ["B", "4a", 0.0952, 0.0002, 0.0209], ["B", "4a", 0.234, 0.1421, 0.7614], ["N", "4a", 0.0678, 0.3995, 0.4954], ["N", "4a", 0.0912, 0.2466, 0.7422], ["N", "4a", 0.148, 0.9662, 0.2839], ["N", "4a", 0.2142, 0.1112, 0.0367]], "relaxed_in": "r²SCAN", "starting_structure": "a measured one from the Crystallography Open Database", "slab": {"atoms": 108, "thickness_A": 26.6, "surface_cell": {"a": 4.26, "b": 18.47, "gamma": 90.0}}}, "values": {"surface_energy_J_per_m2": 0.61, "ionisation_energy_eV": 3.0, "electron_affinity_eV": 0.12, "ionisation_energy_hse06_eV": 3.45, "electron_affinity_hse06_eV": -0.13, "gap_at_face_eV": 1.98, "filled_surface_states_above_valence_top_eV": 0.2, "empty_surface_states_below_conduction_bottom_eV": 0.69, "tensile_surface_stress_averaged_over_directions_N_per_m": 1.0, "outer_atoms_move_out_from_slab_middle_A": {"N": -0.14, "Ba": -0.19}}, "ground_state": {"method": "r²SCAN", "program": "dft", "energy_above_hull_meV_per_atom": 0, "magnetic_order": "none"}, "notes_on_the_results": {"notes": ["The lowest of the face's empty states lies only 0.82 eV under the vacuum level, and so may reach well outside the face.", "The cut breaks 12.7 Ba–N (2.72 to 2.95 Å) bonds per nm², besides 2.5 Ba–B (2.87 Å) contacts, for the two new faces together.", "Another cut of this face gives 0.74 J/m²."]}, "run_times": {"this_property": ["The learned potential PET-OMat, first guess at the structure, which DFT may not use (36 atoms): 11 s on 4 vCPUs (AMD EPYC).", "The learned potential PET-OMat, screening and relaxations of candidate slabs, 4 runs: from 2.7 min (at most 128 atoms, 1 face) to 21 min (at most 128 atoms, 12 faces) on 16 vCPUs (AMD EPYC), summing to 34 min.", "r²SCAN relaxation in a fixed cell, 9 runs (cell with vacuum): from 32 s (36 atoms, 8 k-points, 7 steps) to 3.4 min (180 atoms, 2 k-points, 8 steps) on 16 vCPUs (AMD EPYC), summing to 13 min.", "r²SCAN single point, 12 runs (cell with vacuum): from 16 s (72 atoms, 3 k-points) to 3.2 min (180 atoms, 4 k-points) on 16 vCPUs (AMD EPYC), summing to 15 min.", "r²SCAN single point, 3 runs (36 atoms): from 55 s (20 k-points) to 59 s (28 k-points) on 4 vCPUs (AMD EPYC), summing to 2.9 min.", "r²SCAN single point with band energies, 4 runs (cell with vacuum): from 3.6 min (108 atoms, 10 k-points, bands at 15 k-points) to 7.2 min (180 atoms, 4 k-points, bands at 12 k-points) on 16 vCPUs (AMD EPYC), summing to 23 min.", "r²SCAN single point with band energies (36 atoms, 12 k-points, bands at 1 k-point): 34 s on 4 vCPUs (AMD EPYC).", "HSE06 single point with band energies (36 atoms, 12 k-points, bands at 3 k-points): 57 s on 32 vCPUs (AMD EPYC).", "HSE06 single point (108 atoms, 2 k-points, cell with vacuum): 2.9 h on 32 vCPUs (Intel Xeon).", "HSE06 single point, 2 runs (72 atoms, 3 k-points, cell with vacuum): 47 to 64 min each on 16 vCPUs (AMD EPYC).", "Together these used 145 vCPU-hours.", "These runs were for 5 cuts of its faces together."]}}